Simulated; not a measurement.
{"formula": "CuGaSe2", "space_group": "I-42d", "property": "Bader charges", "method": {"name": "r²SCAN, with Bader's analysis of the density", "program": "our DFT code", "known_error": "In our tests on over 100 crystals, our DFT code's and VASP's mean charges of an element differed by 0.01 e in the median, and by about 0.3 e at most, in perchlorates, where our DFT code's match a calculation with all the electrons."}, "notes": ["A Bader charge is not an oxidation state: in a salt it's usually smaller, and in an alloy it also counts how the atoms share the space.", "Our own script averages the atoms' charges, and gives any maximum of the density on a bond between two like atoms of a non-metal or metalloid to those atoms.", "The remaining notes are on the crystal's structure and ground state.", "r²SCAN puts Cu's and Ag's filled d levels too high, so such a compound's gap is typically 0.6 to 1.1 eV too narrow, and can close."], "structure": {"cell": {"a": 5.608, "c": 11.097}, "sites": [["Cu", "4a", 0, 0, 0], ["Ga", "4b", 0, 0, 0.5], ["Se", "8d", 0.2464, 0.25, 0.125]], "relaxed_in": "r²SCAN", "starting_structure": "a measured one from the Crystallography Open Database"}, "values": {"mean_charges_e": {"Cu": 0.42, "Ga": 1.06, "Se": -0.74}, "mean_basin_volumes_Å3": {"Cu": 15.2, "Ga": 14.8, "Se": 28.6}}, "ground_state": {"method": "r²SCAN", "program": "our DFT code", "energy_above_hull_meV_per_atom": 0, "magnetic_order": "none"}, "run_times": {"this_property": ["Our DFT code, r²SCAN single point with Bader charges (8 atoms, 245 k-points): 26 s on 4 vCPUs (AMD EPYC)."]}}